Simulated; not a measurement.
{"formula": "CuGaO2", "space_group": "R-3m", "property": "the electronic and static permittivities, Born charges and optical vibrations at Γ", "method": {"name": "the dielectric response, starting from the crystal as relaxed in r²SCAN0", "program": "our DFT code", "run_in": "r²SCAN0", "as_run": ["Our DFT code calculated the response to a field and the vibrations at Γ by perturbation theory in r²SCAN0, for the relaxed crystal."], "by_quantity": ["birefringence: r²SCAN0, of the electrons alone, at long wavelengths; in size", "refractive index: r²SCAN0, of the electrons alone, at long wavelengths"], "in_general": "Perturbation theory gives the electronic permittivity and, except in most magnets, the Born charges. Where it can't take the ground state's functional, another stands in. Harmonic vibrations give the ions' part. Against measurements, r²SCAN's electronic permittivity was typically 5% off (HSE06's 2%), at worst 31% high or 66% low, and the top frequency 3%. Across 120 crystals, r²SCAN's static permittivity was typically 4% off below 20, and 21% above. Our DFT code gives the electrons' response and force constants. A repeat uses VASP. Our own scripts take slopes where runs give only forces or Berry phases, impose symmetry and sum rules, find the modes, and apply Gonze and Lee's formulas."}, "notes": ["Our DFT code calculated the response to a field and the vibrations at Γ by perturbation theory in r²SCAN0, for the relaxed crystal."], "values": {"electronic_permittivity": 4.53, "static_permittivity": 8.7, "refractive_index": 2.128, "birefringence": 0.244, "lowest_optical_vibration_at_Γ_in_cm⁻¹": 132, "highest_vibration_at_Γ_without_the_longitudinal_shift_in_cm⁻¹": 758, "highest_vibration_at_Γ_with_the_longitudinal_shift_in_cm⁻¹": 792}, "structure": {"cell": {"a": 2.952, "c": 17.052}, "sites": [["Cu", "3a", 0, 0, 0], ["Ga", "3b", 0, 0, 0.5], ["O", "6c", 0, 0, 0.1082]], "relaxed_in": "r²SCAN0", "starting_structure": "a calculated one from the Materials Project"}, "notes_on_the_results": {"notes": ["Electronic permittivity ε∞, with the ions held: 4.87 in the plane of a and b and 3.85 along c, with a mean of 4.53. Well below the gap and above the vibrations, the mean gives a refractive index of 2.128, and the birefringence is 0.244, with the lower index for a field along c.", "Born charges in e, as means over directions: Cu +0.98 (principal values +0.70, +0.70 and +1.54), Ga +3.20 (principal values +2.75, +3.43 and +3.43), O −2.09.", "Static permittivity, with the ions free and the cell held: 10.0 in the plane of a and b and 6.00 along c, with a mean of 8.70. Of the 4.17 that the ions add to the mean, 3.45 comes from the vibration at 396 cm⁻¹ (kinetic energy 75% O and 24% Ga) and 0.64 from that at 645 cm⁻¹ (80% O and 14% Cu). The polar vibrations' mean frequency, weighted by what each adds and taken over inverse squares, is 417 cm⁻¹.", "Optical vibrations at Γ, without the longitudinal shift, in cm⁻¹: 132* (×2), 359*, 382 (×2), 396* (×2), 645*, 758. Those marked * are infrared-active. The lowest one's kinetic energy is 60% Cu and 34% Ga, and the highest one's 100% O. With the field that a long polar wave brings, the highest frequency in any direction is 792 cm⁻¹, and that vibration's kinetic energy is 81% O."]}, "run_times": {"this_calculation": ["Our DFT code, r²SCAN0 DFPT Γ-point phonons with their ground state (4 atoms, 432 k-points): 4.7 min on 16 vCPUs (AMD EPYC).", "Our DFT code, r²SCAN0 single point (4 atoms, 100 k-points): 3 s on 16 vCPUs (AMD EPYC).", "Our DFT code, r²SCAN0 DFPT permittivity and Born charges with their ground state, 2 runs (4 atoms): 49 s (100 k-points) and 2.1 min (400 k-points) on 16 vCPUs (AMD EPYC).", "Together these used 2.0 vCPU-hours."]}}